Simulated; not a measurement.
{"property": "how strain changes a hop's barrier", "host": "orthorhombic Si2N2O", "formula": "Si2N2O", "defect": "an interstitial As", "symbol": "As_i", "method": "Plane-wave PAW DFT, in a supercell of 160 sites with one k-point away from Γ, Gaussian smearing of 0.01 eV and no symmetry, at 0 K and without vibrations, dispersion or spin–orbit coupling. The starts are the lowest form and the highest saddle of the lowest path for long-range travel that a search with elastic bands had found in r²SCAN, without strain and with an older build. r²SCAN relaxed the atoms to 0.005 eV/Å without strain, and to 0.01 at each strain of the series. The saddle, to twice those forces, came from a minimum-mode search that tested its curvature and order once but not its ends, and was mostly followed by relaxations across that mode and our own Newton steps along it. HSE06, PBEsol and DD-r²SCAN each moved the atoms again, without strain. Each method has its own lattice and elastic constants, and its cutoff's middle is 570 eV in r²SCAN, 510 eV in HSE06, 510 eV in PBEsol and 570 eV in DD-r²SCAN. DD-r²SCAN is a dielectric-dependent global hybrid on r²SCAN, whose 31.1% of exact exchange is the inverse of r²SCAN's optical permittivity. Each relaxed cell was searched for lower electronic states. A strained one starts from the unstrained structure and magnetic order, so another form may come lower under strain. Dipoles come from the stress less the perfect supercell's, averaged over the defect's own symmetry. Charged formation energies have Kumagai and Oba's correction, with r²SCAN's static permittivity and its slope in the strain. Their dipoles take the band edge's own slope, in place of the program's estimated offset. A barrier is a plain difference of energies.", "known_error": "This kind missed its check against measurements. The main methods missed five measured migration volumes, all small, by 93% of their mean size on average. Only one was in a host with a gap, germanium, where r²SCAN has the right sign but over twice the size. No saddle's anisotropy was checked. A migration volume can depend on the supercell's size, mostly in oxides and Ge. In r²SCAN a larger supercell changed 13 of 77 migration volumes by over 10% and 0.5 Å³, with a median of 19% among those. Ten of them were among the 32 in oxides, and two among the five in Ge.", "definitions": "Strain and stress are positive in tension. The conventional cell's a lies along x and its b in the plane of x and y, and tensors are listed as xx, yy, zz, yz, xz and xy. The elastic dipole is minus the formation energy's slope in the strain, with the atoms' chemical potentials fixed. The relaxation volume is that energy's slope in the pressure, where 1 Å³ is 6.24 meV/GPa. It's the crystal's change of volume at a fixed number of sites. An atom's listed neighbours are only its nearest, and may leave out bonds that are over about a tenth longer. A charged defect's values depend on where its electrons go, and have the Fermi level tied to the valence band's top unless they name the conduction band. Where a strain splits either edge, dipoles and slopes take its mean. The barrier is the saddle's energy over the lowest form's, which needn't lie beside it, and leaves out the defect's formation. The migration dipole is the saddle's less the mean over the lowest form's orientations, and a positive migration volume means that pressure raises the barrier. Under biaxial strain the crystal is a film on the named plane with a free face, and under uniaxial stress a bar along the named direction with free sides, both by linear elasticity.", "notes": ["By the search, a change of spin on the way could lower the barrier.", "Another saddle on the path lay within 0.15 eV of this one, and could become the highest under strain.", "Another form lay within 0.15 eV of the lowest, and could fall below it under strain.", "This charge needn't be the stable one at a given Fermi level.", "Without strain, one such path runs only along one line, or any equivalent one, and the search found none as low that spreads further.", "PBEsol has no value for the saddle, since an atom moved 0.36 Å from r²SCAN's structure.", "In r²SCAN the search for lower electronic states lowered the saddle by 0.25 eV, and the values are for that lower state.", "The series has no value for the saddle at any strain, since its run didn't start in the same electronic state."], "host_crystal": {"space_group": "Cmc2_1", "a_b_c_Å": {"r²SCAN": [8.885, 5.501, 4.856], "HSE06": [8.887, 5.506, 4.857], "PBEsol": [8.92, 5.517, 4.864], "DD-r²SCAN": [8.832, 5.474, 4.829]}, "volume_per_atom_Å3": {"r²SCAN": 11.87, "HSE06": 11.88, "PBEsol": 11.97, "DD-r²SCAN": 11.67}, "bulk_modulus_GPa": {"r²SCAN": 134, "HSE06": 143, "PBEsol": 123, "DD-r²SCAN": 147}, "elastic_constants_in_r²SCAN_GPa": {"C11": 322, "C12": 78, "C13": 51, "C22": 245, "C23": 31, "C33": 338, "C44": 144, "C55": 64, "C66": 79}, "band_gap_eV": {"r²SCAN": 5.63, "HSE06": 6.59, "PBEsol": 4.95, "DD-r²SCAN": 8.2}, "gap_under_pressure_meV_per_GPa": {"r²SCAN": 66.4, "HSE06": 57.8, "PBEsol": 64.8, "DD-r²SCAN": 63.2}}, "lowest_form": {"charge": 1, "net_spin_μB": 0, "structure_in_r²SCAN": {"point_group_within_0.1_Å": "1", "in_words": "One As lies between the sites, with 1 O at 2.19 Å and 2 N at 2.22 to 2.32 Å. The host's other largest moves are O by 0.42 Å.", "nearest_atoms_Å": ["As 0.00 0.00 0.00", "O -0.30 -2.15 0.30", "N 2.00 -0.95 -0.13", "N 1.56 1.71 -0.17", "O -0.33 1.57 -2.35"]}, "Bader_charges_and_volumes_in_r²SCAN": "As +0.48 e and 21.0 Å³; the perfect host's N -2.41 e and 17.5 Å³; the perfect host's O -1.70 e and 17.9 Å³; the perfect host's Si +3.26 e and 3.0 Å³", "elastic_dipole_eV": {"r²SCAN": [0.7, 9.6, 7.0, -2.8, 1.7, -1.0], "HSE06": [0.1, 9.1, 6.7, -2.9, 1.7, -1.0], "PBEsol": [-1.3, 7.0, 5.4, -2.3, 1.5, -0.8], "DD-r²SCAN": [0.4, 10.3, 7.3, -3.2, 1.8, -1.1]}, "relaxation_volume_Å3": {"r²SCAN": 7.7, "HSE06": 6.7, "PBEsol": 5.6, "DD-r²SCAN": 7.4}, "relaxation_volume_with_the_Fermi_level_at_the_conduction_band_Å3": {"r²SCAN": 18.4, "HSE06": 16.0, "PBEsol": 16.0, "DD-r²SCAN": 17.6}}, "saddle": {"charge": 1, "net_spin_μB": 0, "structure_in_r²SCAN": {"point_group_within_0.1_Å": "m", "in_words": "One As lies between the sites, with 1 O at 2.00 Å. The largest moments, in μB, are -0.10 on As.", "nearest_atoms_Å": ["As 0.00 0.00 0.00", "O -0.02 1.97 -0.36"]}, "Bader_charges_and_volumes_in_r²SCAN": "As +0.52 e and 20.1 Å³", "elastic_dipole_eV": {"r²SCAN": [4.4, 9.6, 3.1, -0.9, 0.0, 0.0], "HSE06": [4.0, 9.3, 3.0, -0.8, 0.0, 0.0], "DD-r²SCAN": [4.6, 10.3, 3.3, -1.0, 0.0, 0.0]}, "relaxation_volume_Å3": {"r²SCAN": 7.4, "HSE06": 6.5, "DD-r²SCAN": 7.2}, "relaxation_volume_with_the_Fermi_level_at_the_conduction_band_Å3": {"r²SCAN": 18.1, "HSE06": 15.8, "DD-r²SCAN": 17.3}}, "hop": {"largest_moves_between_its_ends": "As by (0.6, -0.9, -1.6) Å", "barrier_eV": {"r²SCAN": 0.57, "HSE06": 0.7, "DD-r²SCAN": 0.58}, "migration_dipole_eV": {"r²SCAN": [3.8, 0.0, -3.9, -0.9, 0.0, 0.0], "HSE06": [3.9, 0.2, -3.8, -0.8, 0.0, 0.0], "DD-r²SCAN": [4.1, -0.1, -4.0, -1.0, 0.0, 0.0]}, "migration_volume_Å3": {"r²SCAN": -0.3, "HSE06": -0.2, "DD-r²SCAN": -0.3}, "slopes_of_the_barrier": {"meV_per_%_of_biaxial_strain": {"(0 0 1)": {"r²SCAN": -47, "HSE06": -52, "DD-r²SCAN": -52}}, "meV_per_%_of_strain_under_uniaxial_stress": {"[1 0 0]": {"r²SCAN": -42, "HSE06": -44, "DD-r²SCAN": -47}}}, "classical_rates_with_an_assumed_prefactor_of_1e13_per_s": {"at_400_°C": {"log10_of_hops_per_s": {"r²SCAN": 8.7, "HSE06": 7.8, "DD-r²SCAN": 8.6}, "factor_at_1_GPa_of_pressure": {"r²SCAN": 1.0, "HSE06": 1.0, "DD-r²SCAN": 1.0}, "range_of_the_methods_in_decades": 1.0}}}, "agreement_of_the_methods": "Each of the defect's volumes and slopes has 3 to 4 methods. Of the 6 that aren't close to zero, they agree on every sign, and their range is a median 12% of the largest size.", "series_in_r²SCAN": {"hydrostatic_pressure": {"volume_change_%": [-1.5, 0.0, 1.5], "pressure_GPa": [1.95, 0.0, -2.08], "lowest_form": {"mean_distance_from_As_to_its_1_nearest_O_Å": [2.182, 2.188, 2.192]}, "saddle": {"mean_distance_from_As_to_its_1_nearest_O_Å": [null, 1.997, null]}, "barrier_eV": [null, 0.569, null]}, "biaxial_strain_on_(0 0 1)": {"strain_%": [-2.0, -1.0, 0.0, 1.0, 2.0], "stress_GPa": [-6.44, -3.37, 0.0, 3.68, 7.53], "volume_change_per_unit_strain": 1.76, "lowest_form": {"mean_distance_from_As_to_its_1_nearest_O_Å": [2.18, 2.181, 2.188, 2.192, 2.197]}, "saddle": {"mean_distance_from_As_to_its_1_nearest_O_Å": [null, null, 1.997, null, null]}, "barrier_eV": [null, null, 0.569, null, null]}, "uniaxial_stress_along_[1 0 0]": {"strain_%": [-1.0, 0.0, 1.0], "stress_GPa": [-2.91, 0.0, 2.94], "volume_change_per_unit_strain": 0.57, "lowest_form": {"mean_distance_from_As_to_its_1_nearest_O_Å": [2.162, 2.188, 2.21]}, "saddle": {"mean_distance_from_As_to_its_1_nearest_O_Å": [null, 1.997, null]}, "barrier_eV": [null, 0.569, null]}}, "run_times": ["r²SCAN relaxation and search for lower states of the perfect supercell, in the DFT code (160 atoms): 101 s on 8 vCPUs (AMD EPYC).", "r²SCAN relaxation and search for lower states, in the DFT code (161 atoms): 285 s on 8 vCPUs (AMD EPYC 9755).", "r²SCAN relaxations and searches for lower states under strain of the perfect supercell, in the DFT code, 3 runs (160 atoms): 156 to 574 s each on 8 vCPUs (AMD EPYC).", "r²SCAN relaxations and searches for lower states under strain, in the DFT code (161 atoms): 1,626 s on 8 vCPUs (AMD EPYC 9755).", "r²SCAN saddle search and search for lower states, in the DFT code (161 atoms): 4,294 s on 8 vCPUs (AMD EPYC 9755).", "r²SCAN saddle searches and searches for lower states under strain, in the DFT code (161 atoms): 5,886 s on 8 vCPUs (Intel Xeon 6975P-C).", "HSE06 relaxation and search for lower states of the perfect supercell, in the DFT code (160 atoms): 24 s on one H200.", "HSE06 relaxation and search for lower states, in the DFT code (161 atoms): 31 s on one H100.", "HSE06 saddle search and search for lower states, in the DFT code (161 atoms): 245 s on one H100.", "PBEsol relaxation and search for lower states of the perfect supercell, in the DFT code (160 atoms): 53 s on 8 vCPUs (AMD EPYC).", "PBEsol relaxation and search for lower states, in the DFT code (161 atoms): 114 s on 8 vCPUs (AMD EPYC 9755).", "PBEsol saddle search and search for lower states, in the DFT code (161 atoms): 821 s on 8 vCPUs (Intel Xeon 6975P-C).", "DD-r²SCAN relaxation and search for lower states of the perfect supercell, in the DFT code (160 atoms): 47 s on one H200.", "DD-r²SCAN relaxation and search for lower states, in the DFT code (161 atoms): 42 s on one H100.", "DD-r²SCAN saddle search and search for lower states, in the DFT code (161 atoms): 508 s on one H100."]}